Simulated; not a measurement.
{"formula": "C5H4MnN2O5", "space_group": "P2_1", "property": "orbital make-up of the electronic states", "method": {"name": "r²SCAN+rVV10, with Löwdin's projections of the states", "program": "our DFT code", "known_error": "In our tests on 61 crystals, our DFT code and VASP agreed within 0.05 eV on a centre and 1 point on a share nine times in ten, but another choice of orbitals often changes a share by 10 to 60% of itself, and typically moves a centre by 0.1 eV, or by 0.3 for an early metal's d and 0.7 for a metal's p."}, "notes": ["Our DFT code projects the states on free atoms' orbitals, made orthogonal by Löwdin's method, and our own script averages over energy, so counts and shares are approximate.", "A shell's centre is the mean energy of the middle 80% of its filled states, over all its element's atoms, and its marks are the means around their 10% and 90% points. Its count includes its share of the bonds, so a formally empty shell has one too.", "Energies are from the valence-band top, and states are counted down to −12 eV. A shell may have gaps between its marks, so its centre is a mean and needn't be a level. Weight in a distant band can pull a mark far out, and the centre too.", "The shares of the highest filled and the lowest empty state are means over any states that are degenerate with them. Those within 0.3 eV can differ, since a flatter band nearby can outweigh that state.", "The rest of the states lies in shells that aren't named, such as most elements' outer s, or in no orbital, as between the atoms. Most metals' empty p shells aren't projected on, so their neighbours' counts and shares take in part of that weight.", "The remaining notes are on the crystal's structure and ground state.", "Without a U, the gap in r²SCAN+rVV10 of a compound with moments on an open d shell can be several times too narrow.", "r²SCAN+rVV10 can choose the wrong magnetic order, or give one to a crystal that really has none."], "caution": "Some of these results are doubtful; see the notes after them.", "values": {"filled_shells": {"Mn 3d": {"electrons_per_atom": 5.2, "centre_eV": -1.67, "lower_mark_eV": -4.8, "upper_mark_eV": -0.1}, "C 2p": {"electrons_per_atom": 2.1, "centre_eV": -6.81, "lower_mark_eV": -11.0, "upper_mark_eV": -2.1}, "O 2p": {"electrons_per_atom": 4.8, "centre_eV": -5.07, "lower_mark_eV": -9.0, "upper_mark_eV": -2.5}, "N 2p": {"electrons_per_atom": 3.5, "centre_eV": -6.3, "lower_mark_eV": -11.2, "upper_mark_eV": -3.0}, "H 1s": {"electrons_per_atom": 0.5, "centre_eV": -8.86, "lower_mark_eV": -11.7, "upper_mark_eV": -6.1}}, "shares_within_0.3_eV_of_the_valence_band_top_percent": {"Mn 3d": 66, "O 2p": 20, "N 2p": 5, "C 2p": 3, "the rest": 6}, "shares_within_0.3_eV_of_the_conduction_band_bottom_percent": {"C 2p": 53, "O 2p": 28, "N 2p": 12, "Mn 3d": 3, "H 1s": 1, "the rest": 4}, "shares_of_the_highest_filled_state_percent": {"Mn 3d": 66, "O 2p": 19, "N 2p": 6, "C 2p": 2, "the rest": 6}, "shares_of_the_lowest_empty_state_percent": {"C 2p": 53, "O 2p": 28, "N 2p": 11, "Mn 3d": 2, "H 1s": 1, "the rest": 4}}, "structure": {"cell": {"a": 7.035, "b": 7.152, "c": 7.728, "beta": 117.66}, "sites": [["Mn", "2a", 0.2183, -0.002, 0.3438], ["C", "2a", 0.0667, 0.3241, 0.044], ["C", "2a", 0.1184, 0.7422, 0.6193], ["C", "2a", 0.147, 0.8213, 0.9644], ["C", "2a", 0.2211, 0.7885, 0.8292], ["C", "2a", 0.4916, 0.8503, 0.1183], ["O", "2a", 0.0657, 0.1718, 0.4623], ["O", "2a", 0.0778, 0.3928, 0.8994], ["O", "2a", 0.2295, 0.2571, 0.1918], ["O", "2a", 0.231, 0.7757, 0.5328], ["O", "2a", 0.4559, 0.5325, 0.4479], ["N", "2a", 0.3177, 0.8616, 0.1418], ["N", "2a", 0.4394, 0.8099, 0.9316], ["H", "2a", 0.3552, 0.6127, 0.4688], ["H", "2a", 0.3447, 0.3654, 0.7693], ["H", "2a", 0.3747, 0.4299, 0.3621], ["H", "2a", 0.4531, 0.2929, 0.1228]], "relaxed_in": "r²SCAN+rVV10", "starting_structure": "a measured one from the Crystallography Open Database"}, "ground_state": {"method": "r²SCAN+rVV10", "program": "our DFT code", "energy_above_hull_meV_per_atom": 126, "magnetic_order": "antiferromagnetic"}, "notes_on_the_results": {"notes": ["What a shell has below the lowest energy that is counted, as in the 2s bands of N, O and F, is left out, so its count can be short. That limit may run through a band here, so the marks and centres of C 2p, N 2p and H 1s may depend on it."]}, "run_times": {"this_property": ["Our DFT code, r²SCAN+rVV10 single point with density of states (34 atoms, 4×4×4 k-mesh, 576-point k-mesh for the density of states, spin-polarised): 4.5 min on 16 vCPUs (AMD EPYC)."]}}